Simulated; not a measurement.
{"formula": "ScI3", "space_group": "R-3", "property": "point defect", "of": {"defect": "Sc vacancy"}, "method": {"name": "HSE06 supercell at one k-point, with the atoms held where r²SCAN+rVV10 left them after a search in PBEsol, and corrected for its size", "program": "VASP 6.6.1, with our DFT code for the band gap and the permittivities, and pydefect 0.10.1 for the correction", "known_error": "This sort of defect wasn't checked systematically, but donors' levels deeper than 0.1 eV were 0.3 eV from measured ones on average, and anion vacancies' 0.5 eV; it binds localised holes less deeply than our study in r²SCAN, by up to 2 eV in the widest gaps."}, "notes": ["Charges from +1 to −3 were calculated, in a supercell of 48 atoms whose images lie 12.9 Å apart. There, at one mean-value k-point, away from Γ, VASP relaxed 38 defect structures with PBEsol, and then, with r²SCAN+rVV10, the best at each charge that the defect held. A relaxation stops, often at its first step in the second functional, once it is predicted to gain under 4 meV more in the first or 8 meV in the second, and that gain is counted. One that runs out of steps may have up to 50 meV left. The size correction (after Kumagai and Oba) uses a static permittivity of 5.0 to 10.1 by axis.", "The remaining notes are on the crystal's structure and ground state.", "The gap of a halide in r²SCAN+rVV10 is typically 25 to 35% too narrow, by our tests.", "With spin–orbit coupling a gap in r²SCAN+rVV10 is usually too narrow, so it needn't be nearer the real one than the gap without."], "caution": "Some of these results are doubtful; see the notes after them.", "structure": {"cell": {"a": 7.173, "c": 20.402}, "sites": [["Sc", "6c", 0, 0, 0.1664], ["I", "18f", 0.0007, 0.3459, 0.4182]], "relaxed_in": "r²SCAN+rVV10", "starting_structure": "a calculated one from the Materials Cloud three-dimensional crystals database, as copied in the data set Massive Atomic Diversity"}, "values": {"stable_charges": null, "transition_levels": null}, "ground_state": {"method": "r²SCAN+rVV10", "program": "our DFT code", "energy_above_hull_meV_per_atom": 0, "magnetic_order": "none"}, "notes_on_the_results": {"notes": ["VASP then ran HSE06 on five of the defect's structures and on the perfect cell, with the atoms held. Those are the states that were stable in r²SCAN or might become so, and the hybrid hasn't tested any other charge. The valence-band top is the perfect cell's highest level, moved by r²SCAN's step from its k-point to the true top, and the gap of 3.0 eV is HSE06's by our DFT code. These values leave out spin–orbit coupling, which narrows the ground state's gap by 0.35 eV.", "Its levels in HSE06 aren't settled, since not every run finished soundly.", "Counting from the valence-band top, the study from r²SCAN+rVV10's energies, in the same gap, has (+1/0) at 0.87 eV; (0/−2) unsettled at 0.96 eV; (−2/−3) at 1.91 eV. That study's energy at a charge of −2 isn't plain r²SCAN's, whose self-interaction tends to spread a carrier. The trapped hole's energy is taken from its orbital, as calculated in the same structure without that carrier. Not all of that study's levels are settled.", "These further numbers aren't settled. By HSE06's own states, at +1, 0, −2 and −3, (+1/0) lies 0.91 eV above the valence-band top, (0/−2) lies 1.25 eV above the valence-band top and (−2/−3) lies 1.43 eV below the conduction-band bottom."]}, "run_times": {"this_property": ["Our DFT code, r²SCAN single point, 2 runs (8 atoms): 8 s (50 k-points) and 11 s (162 k-points) on 4 vCPUs (AMD EPYC).", "Our DFT code, r²SCAN single point with band energies, 3 runs (8 atoms, 50 k-points): from 12 s (bands at 19 k-points) to 16 s (bands at 41 k-points) on 4 vCPUs (AMD EPYC), summing to 41 s.", "Our DFT code, HSE06 single point with band energies (8 atoms, 50 k-points, bands at 3 k-points): 2.4 min on 16 vCPUs (Intel Xeon).", "Our DFT code, r²SCAN single point with band energies (8 atoms, 4×4×4 k-mesh, bands at 4 k-points): 8 s on 4 vCPUs (Intel Xeon).", "Our DFT code, r²SCAN DFPT Γ-point phonons, permittivity and Born charges with their ground state (8 atoms, 4×4×4 k-mesh, further k-points of its own for the field's response): 45 s on 16 vCPUs (Intel Xeon).", "pydefect, finite-size charge corrections, 53 runs: 2 to 5 s each on 4 vCPUs, summing to 2.2 min.", "Its runs, timed or not, include those on the perfect crystal, and the semilocal search for the defect's structures."]}}